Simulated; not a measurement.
{"formula": "Zn2TeSe", "space_group": "P3m1", "property": "point defect", "of": {"defect": "interstitial H"}, "method": {"name": "DD-RSH-CAM supercell at one k-point, with the atoms held where r²SCAN+rVV10 left them after a search in PBEsol, and corrected for its size", "program": "VASP 6.6.1, with our DFT code for the band gap and the permittivities, and pydefect 0.10.1 for the correction", "known_error": "Hydrogen's levels were 0.13 eV from measured ones on average in eight semiconductors."}, "notes": ["Charges from +1 to −1 were calculated, in a supercell of 48 atoms whose images lie 10.7 Å apart. There, at one mean-value k-point, away from Γ, VASP relaxed eleven defect structures with PBEsol, and then, with r²SCAN+rVV10, the best at each charge that the defect held. A relaxation stops, often at its first step in the second functional, once it is predicted to gain under 4 meV more in the first or 8 meV in the second, and that gain is counted. One that runs out of steps may have up to 50 meV left. The size correction (after Kumagai and Oba) uses a static permittivity of 9.7 to 10.1 by axis.", "Only its likeliest places were calculated, so a lower one may have been missed. Only the nearest neighbours are listed, so longer bonds may be left out.", "The remaining notes are on the crystal's structure and ground state.", "Without spin–orbit coupling, a narrow gap in r²SCAN+rVV10 of a compound of Sb, Te, Hg or Tl can be too wide as well as too narrow.", "With spin–orbit coupling a gap in r²SCAN+rVV10 is usually too narrow, so it needn't be nearer the real one than the gap without."], "caution": "The crystal's structure or ground state is in some doubt; see the notes after the results.", "structure": {"cell": {"a": 4.139, "c": 6.809}, "sites": [["Zn", "1a", 0, 0, 0], ["Zn", "1b", "1/3", "2/3", 0.4679], ["Te", "1a", 0, 0, 0.613], ["Se", "1b", "1/3", "2/3", 0.1092]], "relaxed_in": "r²SCAN+rVV10", "starting_structure": "a calculated one from the Alexandria database"}, "values": {"host_band_gap_eV": 1.97, "stable_charges": [1, -1], "transition_levels": [{"charges": "+1/-1", "above_valence_band_eV": 1.12, "below_conduction_band_eV": 0.84}]}, "ground_state": {"method": "r²SCAN+rVV10", "program": "our DFT code", "energy_above_hull_meV_per_atom": 36, "magnetic_order": "none"}, "notes_on_the_results": {"notes": ["VASP then ran DD-RSH-CAM on three of the defect's structures and on the perfect cell, with the atoms held. Those are the states that were stable in r²SCAN or might become so, and the hybrid hasn't tested any other charge. The valence-band top is the perfect cell's highest level, moved by r²SCAN's step from its k-point to the true top, and the gap of 2.0 eV is DD-RSH-CAM's by our DFT code. These values leave out spin–orbit coupling, which narrows the ground state's gap by 0.26 eV. DD-RSH-CAM's share of exact exchange falls from 100% at short range to 14% at long range, which is the inverse of the crystal's electronic permittivity, and is half way between at 0.4 Å.", "As the Fermi level rises through the gap, the defect's charge goes from +1 to −1. (+1/−1) lies 1.12 eV above the valence-band top and 0.84 eV below the conduction-band bottom. It takes more than one electron at once (negative U), and there the charge 0 lies 0.56 eV higher.", "Counting from the valence-band top, the study from r²SCAN+rVV10's energies, in HSE06's gap of 1.5 eV, has (+1/−1) at 0.74 eV. That puts (+1/−1) 0.76 eV below HSE06's conduction-band bottom.", "At a charge of +1, it has 1 Se at 1.50 Å, and one Zn atom has moved 0.9 Å away from it. At a charge of −1, it has 2 Zn at 1.68 Å, and 2 Zn atoms have moved 0.8 Å towards it.", "The remaining notes are on the crystal's structure and ground state.", "Another structure of this formula, one from Alexandria in space group I-42d, lies 22 meV per atom below the crystal."]}, "run_times": {"this_property": ["Our DFT code, r²SCAN DFPT permittivity and Born charges with their ground state (4 atoms, 288 k-points, 972-point k-mesh for the density and further k-points of its own for the field's response): 58 s on 4 vCPUs (AMD EPYC).", "Our DFT code, RPA@r²SCAN dielectric matrix at one q-point with its ground state (4 atoms, 9 k-points, 907 empty bands, 150 eV screening cutoff): 18 s on 16 vCPUs (AMD EPYC).", "Our DFT code, DD-RSH-CAM single point (4 atoms, 196 k-points): 29 s on 16 vCPUs (AMD EPYC).", "Our DFT code, r²SCAN single point, 2 runs (4 atoms): 5 s (144 k-points) and 7 s (450 k-points) on 4 vCPUs (AMD EPYC).", "Our DFT code, r²SCAN single point with band energies, 2 runs (4 atoms, 144 k-points): 5 s (bands at 4 k-points) and 9 s (bands at 82 k-points) on 4 vCPUs (AMD EPYC).", "Our DFT code, HSE06 single point (4 atoms, 196 k-points): 19 s on 16 vCPUs (AMD EPYC).", "Our DFT code, r²SCAN single point with band energies (4 atoms, 240 k-points, bands at 4 k-points): 5 s on 4 vCPUs (AMD EPYC).", "Our DFT code, r²SCAN DFPT Γ-point phonons, permittivity and Born charges with their ground state (4 atoms, 288 k-points, 972-point k-mesh for the density and further k-points of its own for the field's response): 25 s on 16 vCPUs (AMD EPYC).", "pydefect, finite-size charge corrections, 16 runs: 2 to 3 s each on 4 vCPUs (AMD EPYC), summing to 33 s.", "Its runs, timed or not, include those on the perfect crystal, and the semilocal search for the defect's structures."]}}